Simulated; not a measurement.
{"formula": "NaBaBSe3", "space_group": "C2/m", "property": "refractive index and optical absorption", "method": {"name": "r²SCAN+rVV10 by independent particles, moved to HSE06's gap, without excitons, local fields, phonons or spin–orbit coupling", "program": "dft", "known_error": "In our tests on 54 crystals with direct gaps over 1.2 eV, it missed the refractive index measured below the gap by 3% on average, while Abbe numbers were about a quarter too high, and absorption near the edge was often only half the measured."}, "notes": ["Local fields, which are strong in a molecule or a molecular ion, would lower the index most along its bonds, and can halve the birefringence.", "The onsets share the error of HSE06's gap. In our tests on 150 semiconductors to which it gave 1 to 4 eV, HSE06 missed the measured gap by 0.3 eV on average, and was up to about 1 eV too narrow in ionic ones.", "Coordinates of k are in the reciprocal axes of the conventional cell.", "The remaining notes are on the crystal's structure and ground state.", "The gap in r²SCAN+rVV10 is typically 20 to 30% too narrow, by our tests."], "values": {"refractive_index_at_long_wavelengths": 2.22, "electronic_permittivity": 4.94, "refractive_index_at_589_nm": 2.34, "refractive_index_at_589_nm_by_polarisation": {"at 35° from c": 2.09, "along b": 2.46, "at 20° from a": 2.46}, "birefringence_at_long_wavelengths": 0.296, "birefringence_at_589_nm": 0.367, "abbe_number": 13, "onset_of_direct_absorption_at_1_per_μm_eV": 3.25, "onset_above_band_gap_eV": 0.65, "onset_of_direct_absorption_at_10_per_μm_eV": 3.68, "direct_absorption_at_589_nm_per_μm": 0, "efficiency_of_an_ideal_solar_cell_0.5_μm_thick_by_direct_absorption_percent": 2.7}, "structure": {"cell": {"a": 12.069, "b": 7.046, "c": 7.553, "beta": 104.93}, "sites": [["Na", "2a", 0, 0, 0], ["Na", "2c", 0, 0, 0.5], ["Ba", "4i", 0.3368, 0, 0.2757], ["B", "4i", 0.3324, 0, 0.7486], ["Se", "4i", 0.1931, 0, 0.8345], ["Se", "8j", 0.0994, 0.2635, 0.3016]], "relaxed_in": "r²SCAN+rVV10", "starting_structure": "a guess, made by putting other elements into another crystal's structure, and relaxing or resizing it with learned potentials"}, "ground_state": {"method": "r²SCAN+rVV10", "program": "dft", "energy_above_hull_meV_per_atom": 0, "magnetic_order": "none"}, "notes_on_the_results": {"notes": ["Every transition is moved up by 0.52 eV, which makes the least direct gap 2.84 eV, as in HSE06. The band gap in HSE06 is 2.60 eV, and without phonons nothing is absorbed between the two.", "The transition across r²SCAN+rVV10's least direct gap, at a point near k = (0.29, 0, −0.43), is weak: its Kane energy 2|p|²/m is 0.02 eV, as a mean over polarisations. The first transition at that point whose mean Kane energy is 1 eV or more lies 1.01 eV higher.", "Direct absorption that is under 1 per μm, but can still matter in a thick piece, begins at the least direct gap of 2.84 eV.", "Some polarisation reaches 1 per μm at 3.13 eV, and at 3.74 eV all of them do, a spread of 0.61 eV. The first polarisation lies along b and the last at 44° from c, 90° apart.", "Up to 10 eV, the mean ε₂, smoothed by 0.1 eV, has peaks of 4.7 at 4.3 eV, 6.3 at 6.4 eV and 6.5 at 8.2 eV.", "Sunlight (AM1.5G) offers 5.0 mA/cm² above the band gap of 2.60 eV, of which a film 500 nm thick on a mirror, with no reflection at its front, absorbs 1.3 by direct transitions. With only the radiative loss of a perfect absorber with that gap, a film's efficiency would be 2.7%."]}, "run_times": {"this_property": ["HSE06 single point with band energies (12 atoms, 36 k-points, bands at 4 k-points): 32 s on 16 vCPUs (Intel Xeon).", "r²SCAN+rVV10 single point with independent-particle optics (12 atoms, 4×4×4 k-mesh, 137 bands, k·p interpolation between the k-points): 73 s on 4 vCPUs (AMD EPYC).", "r²SCAN+rVV10 single point with independent-particle optics (12 atoms, 4×4×4 k-mesh, 1 k-point for the optics, 32 empty bands): 22 s on 4 vCPUs (AMD EPYC).", "Together these used 15 vCPU-minutes."]}}